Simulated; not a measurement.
{"formula": "Sr4Zn3F14", "space_group": "P-62m", "property": "electronic permittivity and Born charges", "method": {"name": "HSE06 perturbation theory, with the ions held, on the structure from r²SCAN", "program": "dft", "known_error": "In our tests of HSE06 on 19 crystals without moments, the electronic permittivity was typically 2% from the measured one, and at worst 35% too low."}, "notes": ["The indices and the reflectance, at normal incidence, hold well below the gap and above the vibrations, and the polarisability is by Clausius and Mossotti's relation. A single permittivity is a mean over directions, and the single index and the reflectance follow from the mean electronic permittivity. The principal indices are listed lowest first, and the birefringence is their spread.", "Tensors have x along a and y in the plane of a and b, and a Born tensor is that of the atom at its site's listed position, with a row for each direction of the field. An element's sites are numbered in the structure's order.", "The structure's stability wasn't tested in HSE06.", "The remaining notes are on the crystal's structure and ground state.", "The gap of a halide in r²SCAN is typically 25 to 35% too narrow, by our tests."], "values": {"electronic_permittivity": 2.25, "refractive_index": 1.5, "principal_refractive_indices": [1.498, 1.501, 1.501], "birefringence": 0.003, "reflectance_below_the_gap": 0.04, "electronic_polarisability_Å3_per_formula_unit": 19.8, "electronic_permittivity_tensor": [[2.25, 0, 0], [0, 2.25, 0], [0, 0, 2.24]], "born_charges_e": [{"site": "Sr1", "mean": 2.47, "tensor": [[2.55, 0.03, 0], [-0.03, 2.55, 0], [0, 0, 2.32]]}, {"site": "Sr2", "mean": 2.43, "tensor": [[2.37, 0, 0], [0, 2.37, 0], [0, 0, 2.55]]}, {"site": "Zn", "mean": 2.22, "tensor": [[2.14, 0, 0], [0, 2.35, 0], [0, 0, 2.17]]}, {"site": "F1", "mean": -1.14, "tensor": [[-1.34, -0.01, 0], [0.01, -1.34, 0], [0, 0, -0.74]]}, {"site": "F2", "mean": -1.22, "tensor": [[-1.39, 0, 0], [0, -1.16, 0], [0, 0, -1.12]]}, {"site": "F3", "mean": -1.22, "tensor": [[-1.48, 0, 0], [0, -1.12, 0], [0, 0, -1.06]]}, {"site": "F4", "mean": -1.14, "tensor": [[-1.05, 0, -0.03], [0, -1.01, 0], [-0.01, 0, -1.37]]}]}, "structure": {"cell": {"a": 6.763, "c": 7.115}, "sites": [["Sr", "2c", "1/3", "2/3", 0], ["Sr", "2e", 0, 0, 0.2382], ["Zn", "3g", 0.4582, 0, 0.5], ["F", "2d", "1/3", "2/3", 0.5], ["F", "3f", 0.7333, 0, 0], ["F", "3g", 0.7586, 0, 0.5], ["F", "6i", 0.3903, 0, 0.2325]], "relaxed_in": "r²SCAN", "starting_structure": "a measured one from the Crystallography Open Database"}, "ground_state": {"method": "r²SCAN", "program": "dft", "energy_above_hull_meV_per_atom": 6, "magnetic_order": "none"}, "notes_on_the_results": {"notes": ["The remaining notes are on the crystal's structure and ground state.", "The crystal's relaxation began in space group Cm with 21 atoms in the primitive cell, and ended within 0.03 Å of the higher symmetry of space group P-62m."]}, "run_times": {"this_property": ["HSE06 single point (21 atoms, 12 k-points): 17 s on 16 vCPUs (AMD EPYC).", "HSE06 DFPT permittivity and Born charges with their ground state (21 atoms, 12 k-points): 5.3 min on 16 vCPUs (AMD EPYC).", "Together these used 89 vCPU-minutes."]}}